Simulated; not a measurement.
{"series": "Grain boundaries in Co (fcc): the misorientation of the (113) twin, on other planes through [1-10]", "what_changes": "the plane's inclination to (113)", "about": "These values are gathered from the members' own records, and the series may have further members that aren't given here. A pair of members is compared in the methods that have both. The methods disagree on it if two put it in opposite orders, each by more than any stated margin, and it's otherwise too close to tell if one is within that margin. Signs are counted likewise. A percentage is null where the mean size is within the margin. Agreement between methods doesn't show that they're right.", "quantities": [{"quantity": "the boundary's energy, in J/m²", "methods_and_checks": ["DFT at 0 K in the DFT code, on the lowest form that a search with potentials found, but for any that was set aside. The parted faces keep the boundary's repeat, with no larger reconstruction, and may keep part of the boundary. This sort missed its lab check, of clean boundaries in metals. The median of three of our higher-energy boundaries stood for a polycrystal. The energies were measured hot, and ours are at 0 K. Works of separation are unchecked."], "members": [{"member": "0.0°, Σ11 (113)[1-10] symmetric tilt boundary"}, {"member": "70.5°, Σ11 (77-1)/(-5-57)[1-10] asymmetric tilt boundary"}, {"member": "90.0°, Σ11 (332)[1-10] symmetric tilt boundary"}]}, {"quantity": "the work of separation, in J/m²", "methods_and_checks": ["DFT at 0 K in the DFT code, on the lowest form that a search with potentials found, but for any that was set aside. The parted faces keep the boundary's repeat, with no larger reconstruction, and may keep part of the boundary. This sort missed its lab check, of clean boundaries in metals. The median of three of our higher-energy boundaries stood for a polycrystal. The energies were measured hot, and ours are at 0 K. Works of separation are unchecked."], "members": [{"member": "0.0°, Σ11 (113)[1-10] symmetric tilt boundary"}, {"member": "70.5°, Σ11 (77-1)/(-5-57)[1-10] asymmetric tilt boundary"}, {"member": "90.0°, Σ11 (332)[1-10] symmetric tilt boundary"}]}, {"quantity": "the excess volume, in Å³/Å²", "methods_and_checks": ["DFT at 0 K in the DFT code, on the lowest form that a search with potentials found, but for any that was set aside. The parted faces keep the boundary's repeat, with no larger reconstruction, and may keep part of the boundary. This sort missed its lab check, of clean boundaries in metals. The median of three of our higher-energy boundaries stood for a polycrystal. The energies were measured hot, and ours are at 0 K. Works of separation are unchecked."], "members": [{"member": "0.0°, Σ11 (113)[1-10] symmetric tilt boundary"}, {"member": "70.5°, Σ11 (77-1)/(-5-57)[1-10] asymmetric tilt boundary"}, {"member": "90.0°, Σ11 (332)[1-10] symmetric tilt boundary"}]}]}